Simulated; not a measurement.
{"formula": "Ca2CrNbO6", "space_group": "P2_1/c", "property": "core-level binding energy in X-ray photoemission", "of": {"line": "Cr 2p3/2"}, "method": {"name": "HSE06 without the valence electrons' spin–orbit coupling, with a core electron taken out of one atom in a supercell of 80 atoms, and the valence electrons relaxed (ΔSCF)", "program": "dft", "known_error": "In our tests without moments, this calculation in HSE06 put 15 measured lines of elements past Ti too low by 0.4 to 2.8 eV, so only differences between one element's crystals should be set against measurements."}, "notes": ["The spins were started in the crystal's antiferromagnetic order, but without its U. The calculated moment on Cr, if it is real, would split the line into a multiplet. The hole's spin is lined up with it in the cheaper way, and only that one energy is given. Whether the hole leaves its atom in the same spin state isn't checked.", "Counted from the valence band's top, an energy tells as much of that top as of the atom's charge, and a spectrum that is counted from the Fermi level would lie higher.", "The energies are the calculation's own, with no measured line to set their scale. In the supercell, the DFT code's search for a lower state of the electrons was off. Satellites, vibrations and surfaces are left out.", "The remaining notes are on the crystal's structure and ground state.", "In our tests on oxides, the gap in r²SCAN with a U missed measured ones by 0.5 eV on average, and was about as often too wide as too narrow.", "r²SCAN+U can choose the wrong magnetic order, or give one to a crystal that really has none."], "structure": {"cell": {"a": 5.403, "b": 5.518, "c": 9.39, "beta": 124.93}, "sites": [["Ca", "4e", 0.2382, 0.0462, 0.7486], ["Cr", "2a", 0, 0, 0], ["Nb", "2d", 0.5, 0, 0.5], ["O", "4e", 0.1634, 0.2069, 0.4573], ["O", "4e", 0.2494, 0.7084, 0.4551], ["O", "4e", 0.3339, 0.0234, 0.25]], "relaxed_in": "r²SCAN+U (U = 1 eV on Cr)", "starting_structure": "a calculated one from the Open Quantum Materials Database"}, "values": {"binding_energy_from_the_valence_band_top_eV": 573.44, "counted_from": "the valence band's top"}, "ground_state": {"method": "r²SCAN+U", "program": "dft", "energy_above_hull_meV_per_atom": 0, "magnetic_order": "antiferromagnetic"}, "notes_on_the_results": {"notes": ["The same calculation in plain r²SCAN gives 577.56 eV. Part of that difference is the core's own, and alike in all of the element's crystals.", "The hole leaves the supercell charged. The DFT code adds 0.38 eV for its periodic images, with the electrons' permittivity of 5.6 to 5.7 that it gives in PBEsol+U."]}, "run_times": {"this_property": ["HSE06 single point (20 atoms, 24 k-points, spin-polarised): 39 s on 16 vCPUs (AMD EPYC).", "PBEsol+U DFPT permittivity and Born charges with their ground state (20 atoms, 90 k-points, further k-points of its own for the field's response, spin-polarised): 1.9 min on 16 vCPUs (AMD EPYC).", "pydefect, image-charge correction: 2 s on 4 vCPUs (AMD EPYC).", "HSE06 ΔSCF core-level binding energy from a ground state and a core-hole run (80 atoms, 6 k-points, spin-polarised): 28 min on 32 vCPUs (AMD EPYC).", "r²SCAN+U single point (20 atoms, 24 k-points, spin-polarised): 18 s on 4 vCPUs (AMD EPYC).", "r²SCAN single point (20 atoms, 24 k-points, spin-polarised): 17 s on 4 vCPUs (AMD EPYC).", "r²SCAN ΔSCF core-level binding energy from a ground state and a core-hole run (80 atoms, 6 k-points, spin-polarised): 2.0 min on 16 vCPUs (AMD EPYC).", "Together these used 16 vCPU-hours."]}}